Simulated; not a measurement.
{"formula": "Fe2C", "space_group": "Pnnm", "property": "Raman spectrum", "method": {"name": "harmonic modes at Γ, from force constants by displacements in r²SCAN", "program": "The DFT code, with our own scripts for the modes and their symmetries", "known_error": "In our tests on 8 metals, half of 23 measured Raman lines were met within 2.1%, but three were 13 to 15% off."}, "notes": ["The lines' areas aren't calculated.", "Scattering by magnons is left out.", "The k-points can move a metal's low modes far: in our tests a denser mesh raised one by half in one metal, and made a large imaginary one real in another.", "The remaining notes are on the crystal's structure and ground state.", "r²SCAN puts the magnetic metals Cr, Fe and Co too low in energy beside many of their compounds, so one that has been made can seem unstable, most of all where that element is among its competing phases.", "r²SCAN can give a metal moments that are too large, or that the real one lacks, and can choose the wrong order."], "caution": "Some of these results are doubtful; see the notes after them.", "values": {"lines_allowed_by_symmetry": 6, "strongest_line_cm-1": null, "strongest_line_percent_of_area": null, "strongest_line_efficiency_1e-9_per_cm_per_sr": null, "total_efficiency_1e-9_per_cm_per_sr": null, "lines": [{"frequency_cm-1": 169, "symmetry": "Ag", "kinetic_energy_and_motion": "Fe 100%"}, {"frequency_cm-1": 182, "symmetry": "B1g", "kinetic_energy_and_motion": "Fe 100%"}, {"frequency_cm-1": 220, "symmetry": "B2g", "kinetic_energy_and_motion": "Fe 100%"}, {"frequency_cm-1": 239, "symmetry": "B3g", "kinetic_energy_and_motion": "Fe 100%"}, {"frequency_cm-1": 291, "symmetry": "Ag", "kinetic_energy_and_motion": "Fe 100%"}, {"frequency_cm-1": 381, "symmetry": "B1g", "kinetic_energy_and_motion": "Fe 100%"}], "optical_modes_by_where_symmetry_allows_them": {"Raman": "2Ag + 2B1g + B2g + B3g", "infrared": "B1u + 3B2u + 3B3u", "neither Raman nor infrared": "2Au"}}, "structure": {"cell": {"a": 4.215, "b": 4.815, "c": 2.798}, "sites": [["Fe", "4g", 0.2492, 0.3419, 0], ["C", "2a", 0, 0, 0]], "relaxed_in": "r²SCAN", "starting_structure": "a calculated one from the Materials Project"}, "ground_state": {"method": "r²SCAN", "program": "dft", "energy_above_hull_meV_per_atom": 199, "magnetic_order": "ferromagnetic", "kind_of_order_is_decided_in_this_method": false}, "notes_on_the_results": {"notes": ["In r²SCAN the crystal has no gap, so any laser would be in resonance.", "A separate calculation of its harmonic spectrum, by frozen waves, found no imaginary mode at its own wavevectors.", "The remaining notes are on the crystal's structure and ground state.", "The magnetic order is undecided, since the lowest states are too close to rank with confidence."]}, "run_times": {"this_property": ["r²SCAN finite-difference Γ-point phonons with their ground state (6 atoms, 1,500 k-points, spin-polarised): 5.0 min on 16 vCPUs (AMD EPYC)."]}}